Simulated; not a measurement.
{"formula": "La4InGa3", "space_group": "R-3m", "property": "Bader charges", "method": {"name": "r²SCAN, with Bader's analysis of the density", "program": "our DFT code", "known_error": "In our tests on over 100 crystals, our DFT code's and VASP's mean charges of an element differed by 0.01 e in the median, and by about 0.3 e at most, in perchlorates, where our DFT code's match a calculation with all the electrons."}, "notes": ["Sites are numbered by element in the order of the structure's list, and are given only where an element's atoms differ by 0.05 e or more.", "A Bader charge is not an oxidation state: in a salt it's usually smaller, and in an alloy it also counts how the atoms share the space.", "Our own script averages the atoms' charges, and gives any maximum of the density on a bond between two like atoms of a non-metal or metalloid to those atoms.", "Electrons between the atoms, as in an electride, count as an atom's unless the density has a maximum there."], "structure": {"cell": {"a": 5.401, "c": 26.459}, "sites": [["La", "6c", 0, 0, 0.1299], ["La", "6c", 0, 0, 0.3798], ["In", "3a", 0, 0, 0], ["Ga", "3b", 0, 0, 0.5], ["Ga", "6c", 0, 0, 0.2535]], "relaxed_in": "r²SCAN", "starting_structure": "a calculated one from the Alexandria database"}, "values": {"mean_charges_e": {"La": 1.2, "In": -1.05, "Ga": -1.25}, "charges_of_unlike_sites_e": {"Ga1": -1.35, "Ga2": -1.2}, "mean_basin_volumes_Å3": {"La": 25.2, "In": 32.9, "Ga": 29.7}}, "ground_state": {"method": "r²SCAN", "program": "our DFT code", "energy_above_hull_meV_per_atom": 64, "magnetic_order": "none"}, "run_times": {"this_property": ["Our DFT code, r²SCAN single point with Bader charges (8 atoms, 500 k-points): 33 s on 4 vCPUs (AMD EPYC)."]}}